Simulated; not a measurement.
{"series": "Permittivity and gap: perovskite ATaO₃, as a (110) film at 0% biaxial strain", "what_changes": "A", "about": "These values are gathered from the members' own records, and the series may have further members that aren't given here. A pair of members is compared in the methods that have both. The methods disagree on it if two put it in opposite orders, each by more than any stated margin, and it's otherwise too close to tell if one is within that margin. Signs are counted likewise. A percentage is null where the mean size is within the margin. Agreement between methods doesn't show that they're right.", "quantities": [{"quantity": "1000 over the static permittivity normal to the film", "methods_and_checks": ["DFT in VASP at 0 K, in small ordered cells, from structures that the learned potential PET-MAD proposed. Each functional has its own relaxations. A ferroelectric cell's permittivity is that of one frozen domain. So a dopant or strain that makes it more polar can lower it here, and yet raise it at room temperature, by bringing the Curie point nearer. No such permittivity has a check against measurements. Of the checks against measurements that bear on such cells, r²SCAN+rVV10 passed 2 and missed 3, as the members' records say. "]}, {"quantity": "1000 over the mean static permittivity", "methods_and_checks": ["DFT in VASP at 0 K, in small ordered cells, from structures that the learned potential PET-MAD proposed. Each functional has its own relaxations. A ferroelectric cell's permittivity is that of one frozen domain. So a dopant or strain that makes it more polar can lower it here, and yet raise it at room temperature, by bringing the Curie point nearer. No such permittivity has a check against measurements. Of the checks against measurements that bear on such cells, r²SCAN+rVV10 passed 2 and missed 3, as the members' records say. "]}, {"quantity": "the permittivity between fields of ±1 MV/cm normal to the film", "methods_and_checks": ["DFT in VASP at 0 K, in small ordered cells, from structures that the learned potential PET-MAD proposed. Each functional has its own relaxations. Of the checks against measurements that bear on such cells, r²SCAN+rVV10 passed none and missed 1, as the members' records say."]}, {"quantity": "the gap, in eV", "methods_and_checks": ["DFT in VASP at 0 K, in small ordered cells, from structures that the learned potential PET-MAD proposed. Each functional has its own relaxations, but for the hybrids and any G₀W₀, which are on the r²SCAN+rVV10 structures. Of the checks against measurements that bear on such cells, HSE06 passed 1 and missed none, as the members' records say."], "agreement": {"margin": 0.02, "all methods": {"on_each_pair's_order": {"agree": 1, "disagree": 0}}, "PBEsol against r²SCAN+rVV10": {"on_each_pair's_order": {"agree": 1, "disagree": 0}, "mean_difference": -0.555, "mean_absolute_difference_as_percent_of_the_mean_size": 18.8}, "LDA against r²SCAN+rVV10": {"on_each_pair's_order": {"agree": 1, "disagree": 0}, "mean_difference": -0.505, "mean_absolute_difference_as_percent_of_the_mean_size": 17.1}, "HSE06 against r²SCAN+rVV10": {"on_each_pair's_order": {"agree": 1, "disagree": 0}, "mean_difference": 0.975, "mean_absolute_difference_as_percent_of_the_mean_size": 33.1}, "dielectric-dependent hybrid against r²SCAN+rVV10": {"on_each_pair's_order": {"agree": 1, "disagree": 0}, "mean_difference": 1.18, "mean_absolute_difference_as_percent_of_the_mean_size": 40.1}}}]}